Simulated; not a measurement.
{"formula": "PdNb2O6", "space_group": "C2/c", "property": "band gap", "method": {"name": "HSE06, without phonons or spin–orbit coupling, but for the values that name the coupling", "program": "dft", "known_error": "We have no test on such crystals, and in our tests on nine compounds of Pd, Pt or Ir without moments, none an oxide, fluoride or chloride, HSE06 missed the measured gap by 0.3 eV on average, either way."}, "notes": ["If this gap lies between the filled and the empty d levels of Pd, excitations within that shell can absorb light far below it.", "HSE06's band edges were sought on its k-mesh, at points where the ground state's bands lie at or near their edges, and where its own levels pointed to a narrower gap. So a place that symmetry doesn't fix is usually taken from those bands, and is only rough.", "Coordinates of k are in the reciprocal axes of the conventional cell."], "structure": {"cell": {"a": 17.604, "b": 4.683, "c": 5.786, "beta": 99.63}, "sites": [["Pd", "4e", 0, -0.0001, 0.25], ["Nb", "8f", 0.1712, 0.2503, 0.1371], ["O", "8f", 0.0797, 0.0278, 0.0387], ["O", "8f", 0.1405, 0.487, 0.3521], ["O", "8f", 0.2243, 0.0362, 0.8543]], "relaxed_in": "r²SCAN", "starting_structure": "a calculated one from the Open Quantum Materials Database"}, "values": {"band_gap_eV": 2.62, "gap_type": "indirect", "valence_top_at": "near k = (0, 0.5, 0.17)", "conduction_bottom_at": "near k = (1, 0, −0.47)", "least_direct_gap_eV": 2.79, "least_direct_gap_at": "near k = (0.76, 0.13, −0.33)", "band_gap_with_spin_orbit_eV": 2.61}, "ground_state": {"method": "r²SCAN", "program": "dft", "energy_above_hull_meV_per_atom": 67, "band_gap_eV": 1.25, "magnetic_order": "none"}, "notes_on_the_results": {"notes": ["The gap with spin–orbit coupling is HSE06's, less the 0.01 eV that the coupling takes from the gap in r²SCAN on this structure."]}, "run_times": {"this_property": ["HSE06 single point with band energies (18 atoms, 72 k-points, bands at 6 k-points): 44 s on 16 vCPUs (AMD EPYC).", "r²SCAN+SOC single point with band energies (18 atoms, 36 k-points, with a search for the band edges over many further k-points): 17 s on 16 vCPUs (AMD EPYC).", "Together these used 16 vCPU-minutes.", "Of these, the runs added for a study of the band edges with spin–orbit coupling (methods run: r²SCAN+SOC) used 4.5 vCPU-minutes.", "A calculation may also rest on runs that weren't added for it."]}}